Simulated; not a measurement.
{"formula": "KNaLaNbO5", "space_group": "P4/nmm", "property": "point defect", "of": {"defect": "Na on K's site"}, "method": {"name": "r²SCAN supercell at one k-point, searched from several starting structures in PBEsol, corrected for its size, and set against HSE06's band edges", "program": "VASP 6.6.1, with our DFT code for the band edges and the permittivity, and pydefect 0.10.1 for the correction"}, "notes": ["Charges from +2 to −2 were calculated, in a supercell of 72 atoms whose images lie 11.6 Å apart. There, at one mean-value k-point, away from Γ, VASP relaxed 19 defect structures with PBEsol, and then, with r²SCAN, the best at each charge that the defect held. A relaxation stops, often at its first step in the second functional, once it is predicted to gain under 4 meV more in the first or 8 meV in the second, and that gain is counted. One that runs out of steps may have up to 50 meV left. The size correction (after Kumagai and Oba) uses a static permittivity of 13.7 to 13.9 by axis.", "O₂ is taken as no richer than at 1000 K and 1 bar, and all else is at 0 K.", "An electron that might trap itself beside it wasn't sought. This Na has no valence electron left to give once the defect's charge is 0, so at +2 the further holes are on the host's atoms. Only the nearest neighbours are listed, so longer bonds may be left out. In such a compound of Nb, HSE06's gap may be too wide as well as too narrow, and the levels' depths err with it. The edges' error also passes into the formation energies of charged states, and of those with a shallow or localised carrier.", "The remaining notes are on the crystal's structure and ground state.", "In a wide-gap oxide of Ti, V, Nb, Ta, Mo or W, the gap in r²SCAN is typically 0 to 15% below the measured edge of absorption, by our tests."], "caution": "Some of these results are doubtful; see the notes after them.", "values": {"host_band_gap_eV": 5.07, "stable_charges": [0], "further_charges_may_be_stable": true, "transition_levels": [], "formation_energy_with_fermi_level_at_valence_band_top_eV": {"0": 0.39}, "formation_energy_with_fermi_level_in_mid_gap_eV": 0.39, "growth_for_these_energies": {"favours_the_defect": "most", "chemical_potentials_from_elements_at_0_K_eV": {"Na": -2.04, "K": -2.29}, "in_equilibrium_with": ["solid Na₃NbO₄ from the Materials Project", "solid La₃NbO₇ from the Materials Project"]}, "opposite_growth": {"chemical_potentials_from_elements_at_0_K_eV": {"Na": -0.33, "K": 0.0}, "in_equilibrium_with": ["solid K₃NbO₄ (structure by analogy)", "solid KLa₂NbO₆ from the Materials Project"], "adds_to_formation_energy_eV": 0.58}}, "structure": {"origin_choice": 2, "cell": {"a": 5.796, "c": 8.271}, "sites": [["K", "2a", 0.75, 0.25, 0], ["Na", "2c", 0.25, 0.25, 0.2413], ["La", "2b", 0.75, 0.25, 0.5], ["Nb", "2c", 0.25, 0.25, 0.747], ["O", "2c", 0.25, 0.25, 0.9686], ["O", "8j", 0.0216, 0.0216, 0.6762]], "relaxed_in": "r²SCAN", "starting_structure": "a measured one from the Crystallography Open Database"}, "ground_state": {"method": "r²SCAN", "program": "our DFT code", "energy_above_hull_meV_per_atom": 0, "magnetic_order": "none"}, "notes_on_the_results": {"notes": ["Aligned by the mean electrostatic potential, HSE06's valence-band top lies 0.71 eV below r²SCAN's, and its conduction-band bottom 0.31 eV above r²SCAN's, whose gap is 4.05 eV with the supercell's settings. Unless it is said below, a deep level stays put while those edges move, so its depth changes by that edge's shift.", "The charges' crossing (+2/0) lies 0.57 eV above the valence-band top.", "At a charge of 0, it has 6 O at 2.36 to 3.20 Å and 2 Na at 2.85 to 3.64 Å, where K had 12 O at 2.91 to 3.38 Å and 4 Na at 3.52 Å (of which 2 Na are now 3.87 to 3.98 Å away and 6 O are now 3.15 to 4.24 Å away), and lies 0.8 Å off the site. At a charge of +2, it has 8 O at 2.34 to 3.27 Å and 3 Na at 3.04 to 3.66 Å, where K had 12 O at 2.91 to 3.38 Å and 4 Na at 3.52 Å (of which 1 Na is now 3.79 Å away and 4 O are now 3.16 to 4.12 Å away), and lies 0.5 Å off the site, and one O atom has moved 1.8 Å towards the defect's site, and two O have formed a bond of 1.52 Å. At a charge of +1 the defect has the localised hole. It is shared by two O, which close from 2.66 to 2.29 Å and hold 44% of its orbital each.", "The following capture's numbers are only for information, and aren't settled, since the energy of one of its two charges isn't. At a charge of +1 the defect can capture an electron from the conduction-band bottom, which frees 4.06 eV. The atoms then move, by 4.4 amu^½ Å in mass-weighted distance, and give 1.67 eV to phonons, so the emission peaks at 2.39 eV. Of that relaxation, 0.39 eV is the correction for the cell's size, mostly for the ions' polarisation beyond it. The motion and its forces are only those within the cell. By the forces that set off that motion, the phonons' mean energy is 49 meV, and so the Huang–Rhys factor is 34. That makes the band 0.67 eV wide at half its height in the cold, and 0.78 eV at 300 K. The two states' parabolas cross 0.86 eV up, which is the classical barrier to capture without light. Any error in HSE06's gap passes into these energies.", "Much of the conduction-band bottom lies on La, whose 4f levels r²SCAN misplaces, so the defect's levels are less sure than usual.", "A hole traps itself beside it by 1.01 eV, and in the perfect crystal by 0.96 eV, so the defect hardly binds it, and the energy and levels at a charge of +1 aren't counted. Whether a charge more positive than 0 is stable isn't known, since that turns on an energy that this method can't give.", "These numbers aren't settled, and are only for information. With the Fermi level at the valence-band top, the formation energy came out at −0.75 eV at a charge of +2 and −0.62 eV at +1. A localised carrier's energy is from an orbital of the distorted cell without it, and moves with its band edge from r²SCAN to HSE06. Counted from the valence-band top, the runs put the level (+2/+1) at 0.13 eV and the level (+1/0) at 1.01 eV."], "on_the_method": {"known_error": "This sort of defect wasn't checked systematically, but donors' levels deeper than 0.1 eV were 0.4 eV from measured ones on average, and anion vacancies' 0.6 eV; formation energies were 0.5 eV off for Schottky and Frenkel pairs, nearly all in halides, and a like calculation of neutral oxygen vacancies was 0.8 eV off."}}, "run_times": {"this_property": ["Our DFT code, r²SCAN single point (18 atoms, 36 k-points): 7 s on 4 vCPUs (Intel Xeon 6975P-C).", "Our DFT code, HSE06 single point (18 atoms, 32 k-points): 42 s on 16 vCPUs (AMD EPYC).", "Our DFT code, r²SCAN single point with band energies (18 atoms, 64 k-points, bands at 4 k-points): 12 s on 4 vCPUs (AMD EPYC).", "Our DFT code, r²SCAN DFPT Γ-point phonons, permittivity and Born charges with their ground state (18 atoms, 36 k-points, further k-points of its own for the field's response): 37 s on 16 vCPUs (AMD EPYC).", "pydefect, finite-size charge corrections, 26 runs: 2 to 4 s each on 4 vCPUs, summing to 63 s.", "Its runs, timed or not, include those on the perfect crystal, and any on an element, but not those behind its hull of competing phases."]}}